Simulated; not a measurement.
{"reaction": "[Cu(C₃H₄N₂)₂(H₂O)₄]²⁺ ⇌ [Cu(C₃H₄N₂)₂(OH)(H₂O)₂]⁺ + H₂O + H⁺", "what": "Loss of a proton from Cu(II) with 2 × pyrazole, at a net charge of +2", "ligand": {"name": "pyrazole", "as_a_neutral_molecule": "C₃H₄N₂", "SMILES_without_its_movable_protons,_and_with_its_donors_numbered": "c1cc[n-:1][n:2]1"}, "about": "An equilibrium in water at 25 °C and infinite dilution, of the sort that decides what wet etches, cleans and polishes dissolve and keep in solution. A complex here has one central atom, and is given in its lowest form found, with whatever number of bound waters that has. Ions and ligands are crossed to fill series, so many of these species would really precipitate, polymerise or react further, or form too slowly to be seen, and none of that is considered.", "series": ["Loss of a proton from M(II) with 2 × pyrazole, at a net charge of +2", "Loss of a proton from Cu(II) with 2 × L, at a net charge of +2", "Loss of a proton from Cu(II) with n × pyrazole, at a net charge of +2", "Loss of a proton from Cu(II) with 2 × pyrazole, at a net charge of q"], "method": {"solvent": "There are two models of the water, both inside a continuum. The fuller one gives each solute 12 explicit outer waters, beyond any that are bound to its centre. The other has no outer waters. The continuum has no hydrogen bonds, and hydrates small or highly charged ions too weakly, so without outer waters a reaction that neutralises charge is often too favourable by many powers of ten.", "structures": "The learned potential OrbMol-v2, with a cheap continuum and corrections from DFT, searched the number of bound waters, the donors, the protons' places, the shape and the conformation. The lowest forms were then relaxed in B3LYP-D4 by PySCF, in C-PCM water with SMD's radii, with def2-SVP on H to F, def2-TZVP on heavier atoms (less the main groups' f functions), and diffuse functions on N, chalcogens and halogens. They were ranked by their free energy in ωB97M-V, the main method, less 8 kJ/mol for each bound water, which is our estimate of its gain from outer waters. The lowest was given outer waters, as were any close second and any likely form with one or two more bound waters, which may last only among outer ones. The lowest of those was then taken, by that method and the potential's vibrations, or by DFT's own where those were in doubt. It's used in every method. The model with no outer waters uses the form from which that cluster was begun, which needn't be its own lowest. Except under its clusters, a species is described below as it is with no outer waters.", "outer_waters": "The learned potential searched about 250 arrangements of the outer waters on that form, and B3LYP-D4 relaxed the whole of the likeliest cluster in which the solute keeps its protons and ligands. Its vibrations are from one-sided differences of DFT's forces, less the potential's estimate of their anharmonic error. A solute X has the chemical potential of X(H₂O)₁₂, less that of (H₂O)₁₂ at a twelfth of the liquid's concentration. One minimum so stands for the liquid's many arrangements. Bound waters may come off as it relaxes, which leaves more than 12 outer ones, and those further ones are subtracted at water's own chemical potential. The solute's conformation isn't searched again among the waters, so it may keep an inner hydrogen bond that they would really open. A free ligand, or an ion with only water's ligands, usually has the mean of two or three independent searches. Any CCSD(T) value with outer waters is ωB97M-V's, plus what CCSD(T) changes in the reaction without them, in which each proton is for this counted as H₃O⁺ less H₂O. There is none if a species has another form among the waters.", "free_energies": "All methods share the terms for nuclear motion: a rigid rotor with B3LYP-D4's unscaled harmonic vibrations, from differences of its forces, with Grimme's free-rotor entropy for modes under about 100 cm⁻¹. Small imaginary wavenumbers, which waters' nearly free turns often give, count as real. The terms include the spin's multiplicity and the symmetry number, which for a complex and its clusters is that of its donors on the nearest ideal polyhedron, halved if it's chiral and its ligand isn't. A linear complex has the whole molecule's, if that is larger. Other forms, conformers and orbital degeneracy aren't counted. Solutes are at 1 mol/L, and water is the pure liquid.", "energies": "Final energies are single points by PySCF, in the def2-TZVPD basis with density fitting, in SMD's continuum of water at 25 °C, with SMD18's radii for Br and I and at least 2 Å for each metal. Elements past Kr have def2's scalar-relativistic core potentials, and there is no other relativity, no spin–orbit coupling and no counterpoise correction. The second continuum is C-PCM, with 1.2 times the van der Waals radii (1.32 Å for H, and at least 2.4 Å for metals) and no surface tensions. The values in a vacuum are on the same structures. There most ions with two or more negative charges don't bind their last electrons, which only the basis holds in. Open shells are unrestricted. Several fillings of the centre's open shell were tried where its levels lie close.", "water": "With outer waters, a water molecule's chemical potential is the step from (H₂O)₁₂ to (H₂O)₁₃, by the means of about 16 searches of each. Without them, it's that of one molecule in the continuum, at 55.34 mol/L.", "protons": "With outer waters, the proton's chemical potential is calculated, as the step from (H₂O)₁₂ to H⁺(H₂O)₁₂. Without them it isn't calculated: its hydration free energy is −1112.5 kJ/mol, which Tissandier and colleagues derived from measurements (as given by Kelly, Cramer and Truhlar, J. Phys. Chem. B 111, 408).", "properties": "Charges, spins and Wiberg's bond orders are of ωB97M-V's orbitals in SMD, in intrinsic atomic orbitals that are built on the free atoms' Hartree–Fock orbitals. The frontier levels are that calculation's too, where the lowest empty one is often a diffuse state, and the dipole is about the centre of mass.", "tests": "Of 464 species that were searched again with twice the starts, 13 came out over 14 kJ/mol lower with outer waters, which is 2.5 powers of ten in a constant, and 13 as much higher. The largest fall was 25 kJ/mol. Of 925 searches of outer waters on ions that had several, 1 ended over 25 kJ/mol above their middle one, or the lower of two. Such a stray is left out, but wouldn't be noticed in a complex with a ligand, which nearly always has only one. In 189 reactions with no outer waters, ωB97M-V/def2-QZVPPD was 2.9 kJ/mol from the main method on average (4.2% of their free energies' mean size). In 189 reactions with no outer waters, ωB97M-V by Psi4 was 0.9 kJ/mol from the main method on average (1.3% of their free energies' mean size).", "runs": "The runs below include those on rival forms, whose warnings needn't apply to the forms that are used."}, "results": [{"model": "with 12 outer waters", "equation": "[Cu(C₃H₄N₂)₂(H₂O)₄]²⁺ ⇌ [Cu(C₃H₄N₂)₂(OH)(H₂O)₂]⁺ + H₂O + H⁺", "known_error": "Against 183 pKa values of complexes and oxoacids that were measured, or follow from measured constants, ωB97M-V's values with 12 outer waters were 1.6 powers of ten off on average (26% of their mean size), with a mean error of −0.3. The other methods' average misses were: PBE0-D3(BJ) 2.2, r²SCAN-D4 2.6, CCSD(T) 2.1 (on 81). Between like-charged cases that differ only in the ion or the ligand, the 1548 changes were off by 55% of their measured mean size, and 90% of the 1221 of a power of ten or more had the right sign. Within one oxidation state, the 563 changes were off by 80% of their measured mean size, and 85% of the 362 of a power of ten or more had the right sign. The check of ωB97M-V, whose marks were 2 powers of ten, 50% and 85%, was missed. For the 27 with this case's charges, the mean error was −0.4, with a standard deviation of 1.6. For the 11 with this ion, the mean error was −1.4, with a standard deviation of 2.6. Too few have this ligand to give an error for those.", "scatter": "Independent searches of one solute's outer waters scatter by about 6 kJ/mol, which here is a standard deviation of about 1.4 in the value.", "pKa": {"ωB97M-V": 7.4, "PBE0-D3(BJ)": 4.7, "r²SCAN-D4": 3.2}, "agreement": "The 3 methods agree in sign, and span 4.2, or 57% of ωB97M-V's value. They share the structures and the model of the water, whose errors aren't in that spread."}, {"model": "with no outer waters", "equation": "[Cu(C₃H₄N₂)₂(H₂O)₄]²⁺ ⇌ [Cu(C₃H₄N₂)₂(OH)(H₂O)₂]⁺ + H₂O + H⁺", "known_error": "Against 184 pKa values of complexes and oxoacids that were measured, or follow from measured constants, ωB97M-V's values with no outer waters were 3.7 powers of ten off on average (61% of their mean size), with a mean error of −1.6. The other methods' average misses were: PBE0-D3(BJ) 3.7, r²SCAN-D4 3.6, LC-ωPBE-D3(BJ) 3.8, CCSD(T) 4.3 (on 98). Between like-charged cases that differ only in the ion or the ligand, the 1583 changes were off by 91% of their measured mean size, and 87% of the 1256 of a power of ten or more had the right sign. Within one oxidation state, the 564 changes were off by 118% of their measured mean size, and 85% of the 363 of a power of ten or more had the right sign. The check of ωB97M-V, whose marks were 2 powers of ten, 50% and 85%, was missed. For the 27 with this case's charges, the mean error was −3.1, with a standard deviation of 2.6. For the 11 with this ion, the mean error was −0.8, with a standard deviation of 3.1. Too few have this ligand to give an error for those.", "pKa": {"ωB97M-V": 4.1, "PBE0-D3(BJ)": 6.2, "r²SCAN-D4": 4.3, "LC-ωPBE-D3(BJ)": 5.9}, "agreement": "The 4 methods agree in sign, and span 2.1, or 51% of ωB97M-V's value. They share the structures and the model of the water, whose errors aren't in that spread.", "in_another_continuum": {"ωB97M-V in C-PCM": 3.5}}], "free_energy's_parts_kJ_per_mol": {"ωB97M-V energy in a vacuum": 720.5, "ωB97M-V SMD solvation": 492.7, "the protons' cited hydration": -1112.5, "B3LYP-D4 nuclear motion, with spin and symmetry": -77.3, "total with no outer waters": 23.4, "ωB97M-V change to the model with outer waters": 18.9, "total with 12 outer waters": 42.4}, "species": [{"species": "[Cu(C₃H₄N₂)₂(H₂O)₄]²⁺", "spin": "doublet", "spins_tried": ["doublet"], "ωB97M-V_⟨S²⟩": 0.752, "coordination_number": 6, "shape": "octahedral", "opposite_each_other": ["H₂O and H₂O", "H₂O and ring N of C₃H₄N₂", "H₂O and ring N of C₃H₄N₂"], "bonds_to_the_centre": [{"donor": "ring N of C₃H₄N₂", "B3LYP-D4_lengths_Å": [1.989, 1.996], "ωB97M-V_bond_orders": [0.25, 0.25]}, {"donor": "H₂O", "B3LYP-D4_lengths_Å": [2.051, 2.064, 2.341, 2.45], "ωB97M-V_bond_orders": [0.16, 0.15, 0.06, 0.05]}], "ωB97M-V_charges_e": {"Cu": 1.41, "C₃H₄N₂, on average": 0.14, "H₂O, on average": 0.08}, "ωB97M-V_spin_on_the_centre": 0.76, "the_ligands'_movable_protons_are_on": {"ring N": 2}, "most_positive_proton": {"on": "O", "ωB97M-V_charge_e": 0.441, "B3LYP-D4_bond_length_Å": 0.972}, "ωB97M-V_levels_eV": {"highest filled": -9.93, "lowest empty": -0.798}, "ωB97M-V_dipole_D": 12.52, "ωB97M-V_SMD_solvation_energy_kJ_per_mol": -774.0, "B3LYP-D4_zero_point_energy_kJ_per_mol": 639.4, "symmetry_number": 2, "searched": {"relaxations by the learned potential": 440, "constitutions ranked by DFT": 21, "forms that DFT began to relax": 9}, "other_forms": [{"form": "[Cu(C₃H₄N₂)₂(H₂O)₃]²⁺", "spin": "doublet", "shape": "square pyramidal", "donors": {"ring N of C₃H₄N₂": 2, "H₂O": 3}, "the_ligands'_movable_protons_are_on": {"ring N": 2}, "free_energy_above_it_with_no_outer_waters_kJ_per_mol": {"ωB97M-V": 2.0, "PBE0-D3(BJ)": -0.9, "r²SCAN-D4": 1.2, "LC-ωPBE-D3(BJ)": -3.5}}], "B3LYP-D4_harmonic_wavenumbers_cm⁻¹": "34 44 47 53 62 70 84 87 105 110 119 125 150 170 187 189 192 197 204 211 214 217 226 268 273 312 337 358 391 478 498 608 615 618 643 644 661 696 735 780 781 894 896 922 924 937 937 957 960 1050 1057 1069 1073 1138 1142 1206 1210 1288 1292 1400 1401 1443 1444 1520 1520 1561 1564 1568 1573 1576 1584 3264 3265 3272 3275 3282 3283 3485 3565 3733 3738 3761 3765 3809 3814 3842 3846", "B3LYP-D4_atoms_Å": "Cu 0.000 0.000 0.000; C 3.249 1.977 1.552; C 2.305 2.875 2.043; C 1.063 2.352 1.640; N 1.250 1.216 0.957; N 2.575 1.004 0.910; H 4.335 1.959 1.616; H 2.490 3.781 2.613; H 0.058 2.733 1.804; C -0.149 1.396 -3.883; C 0.673 2.409 -3.400; C 0.858 2.109 -2.039; N 0.192 0.990 -1.723; N -0.410 0.573 -2.849; H -0.562 1.202 -4.871; H 1.081 3.250 -3.954; H 1.429 2.643 -1.284; O -1.160 -1.402 -0.975; O -1.961 1.163 0.534; O -0.258 -1.080 1.725; O 1.972 -1.351 -0.539; H -0.392 -2.032 1.579; H -2.481 1.418 -0.244; H -2.033 -1.534 -0.569; H 2.084 -2.235 -0.157; H -0.748 -2.282 -1.006; H 2.917 0.171 0.424; H 2.149 -1.461 -1.486; H -0.978 -0.274 -2.826; H -2.586 0.691 1.106; H 0.492 -1.012 2.339", "forms_compared_with_outer_waters": {"about": "Each is from its own search, and as DFT left it. Their free energies are by ωB97M-V and the learned potential's vibrations, and are unsure by about 10 kJ/mol. ", "forms": [{"form": "[Cu(C₃H₄N₂)₂(H₂O)₄]²⁺", "spin": "doublet", "shape": "octahedral", "donors": {"ring N of C₃H₄N₂": 2, "H₂O": 4}, "the_ligands'_movable_protons_are_on": {"ring N": 2}, "free_energy_kJ_per_mol": 0}, {"form": "[Cu(C₃H₄N₂)₂(H₂O)₃]²⁺", "spin": "doublet", "shape": "square pyramidal", "donors": {"ring N of C₃H₄N₂": 2, "H₂O": 3}, "the_ligands'_movable_protons_are_on": {"ring N": 2}, "free_energy_kJ_per_mol": 8}]}, "its_clusters_with_outer_waters": [{"hydrogen_bonds_given_to_the_outer_waters": 8, "hydrogen_bonds_taken_from_them": 1, "ωB97M-V_charge_on_them_e": 0.55, "B3LYP-D4_bonds_to_the_centre_Å": {"ring N of C₃H₄N₂": [2.004, 2.018], "H₂O": [2.024, 2.042, 2.365, 2.545]}, "ωB97M-V_chemical_potential_less_that_with_no_outer_waters_kJ_per_mol": -23.0}], "the_first_cluster's_B3LYP-D4_atoms_Å": "Cu 0.000 0.000 0.000; C 2.850 2.045 2.155; C 1.770 2.736 2.698; C 0.636 2.193 2.065; N 1.012 1.241 1.205; N 2.349 1.165 1.269; H 3.920 2.115 2.333; H 1.799 3.525 3.446; H -0.416 2.438 2.187; C 0.337 1.647 -3.785; C 1.008 2.678 -3.137; C 1.004 2.316 -1.777; N 0.373 1.147 -1.617; N -0.022 0.757 -2.839; H 0.090 1.483 -4.832; H 1.441 3.569 -3.585; H 1.420 2.839 -0.920; O -0.969 -1.277 -1.236; O -2.012 1.162 0.441; O -0.294 -1.302 1.546; O 2.313 -0.986 -0.399; H -0.104 -2.241 1.281; H -2.503 1.265 -0.408; H -1.872 -1.580 -0.924; H 2.576 -1.794 0.101; H -0.471 -2.098 -1.481; H 2.808 0.464 0.672; H 2.388 -1.234 -1.345; H -0.544 -0.117 -2.921; H -2.558 0.577 1.000; H 0.269 -1.113 2.353; O -5.066 -0.630 -2.117; H -5.959 -0.418 -1.801; H -5.200 -1.048 -2.983; O 2.460 -1.992 -2.979; H 3.338 -2.424 -3.111; H 2.284 -1.474 -3.779; O -2.971 -0.964 2.030; H -3.299 -1.128 2.926; H -2.006 -1.168 2.037; O -3.318 1.535 -1.956; H -2.696 1.499 -2.697; H -3.931 0.778 -2.097; O 3.004 -3.236 1.035; H 2.097 -3.615 1.036; H 3.551 -3.803 0.438; O 0.328 -3.815 0.766; H 0.329 -3.823 -0.221; H -0.204 -4.574 1.047; O 1.147 -0.858 3.740; H 1.169 0.087 3.957; H 2.091 -1.103 3.555; O 4.874 -3.288 -3.071; H 5.027 -3.856 -3.844; H 5.647 -2.701 -3.038; O 3.678 -1.623 3.106; H 3.506 -2.270 2.377; H 4.101 -2.139 3.809; O 0.445 -3.472 -1.945; H 0.032 -4.046 -2.606; H 1.206 -3.023 -2.395; O -3.362 -2.105 -0.448; H -3.411 -1.743 0.464; H -4.019 -1.602 -0.976; O 4.575 -4.695 -0.662; H 4.214 -5.567 -0.882; H 4.680 -4.238 -1.527"}, {"species": "[Cu(C₃H₄N₂)₂(OH)(H₂O)₂]⁺", "spin": "doublet", "spins_tried": ["doublet"], "ωB97M-V_⟨S²⟩": 0.752, "coordination_number": 5, "shape": "square pyramidal", "opposite_each_other": ["H₂O and ring N of C₃H₄N₂", "OH and ring N of C₃H₄N₂"], "bonds_to_the_centre": [{"donor": "ring N of C₃H₄N₂", "B3LYP-D4_lengths_Å": [2.002, 2.015], "ωB97M-V_bond_orders": [0.21, 0.24]}, {"donor": "OH", "B3LYP-D4_lengths_Å": [1.91], "ωB97M-V_bond_orders": [0.31]}, {"donor": "H₂O", "B3LYP-D4_lengths_Å": [2.085, 2.423], "ωB97M-V_bond_orders": [0.15, 0.05]}], "ωB97M-V_charges_e": {"Cu": 1.37, "C₃H₄N₂, on average": 0.12, "H₂O, on average": 0.07, "OH": -0.75}, "ωB97M-V_spin_on_the_centre": 0.71, "the_ligands'_movable_protons_are_on": {"ring N": 2}, "most_positive_proton": {"on": "O", "ωB97M-V_charge_e": 0.434, "B3LYP-D4_bond_length_Å": 0.972}, "ωB97M-V_levels_eV": {"highest filled": -9.751, "lowest empty": -0.195}, "ωB97M-V_dipole_D": 5.58, "ωB97M-V_SMD_solvation_energy_kJ_per_mol": -250.5, "B3LYP-D4_zero_point_energy_kJ_per_mol": 546.0, "symmetry_number": 0.5, "searched": {"relaxations by the learned potential": 220, "constitutions ranked by DFT": 19, "forms that DFT began to relax": 9}, "other_forms": [{"form": "[Cu(C₃H₃N₂)(C₃H₄N₂)(H₂O)₃]⁺", "spin": "doublet", "shape": "square pyramidal", "donors": {"ring N of C₃H₄N₂": 1, "ring N of C₃H₃N₂": 1, "H₂O": 3}, "the_ligands'_movable_protons_are_on": {"ring N": 1}, "free_energy_above_it_with_no_outer_waters_kJ_per_mol": {"ωB97M-V": 9.1, "PBE0-D3(BJ)": 5.4, "r²SCAN-D4": 7.8, "LC-ωPBE-D3(BJ)": 10.5}}, {"form": "[Cu(C₃H₄N₂)₂(OH)(H₂O)]⁺", "spin": "doublet", "shape": "square planar", "donors": {"ring N of C₃H₄N₂": 2, "OH": 1, "H₂O": 1}, "the_ligands'_movable_protons_are_on": {"ring N": 2}, "free_energy_above_it_with_no_outer_waters_kJ_per_mol": {"ωB97M-V": 5.1, "PBE0-D3(BJ)": 2.3, "r²SCAN-D4": 5.1, "LC-ωPBE-D3(BJ)": -0.2}}], "B3LYP-D4_harmonic_wavenumbers_cm⁻¹": "37 40 49 62 75 100 110 120 137 167 170 182 188 195 213 224 228 270 281 299 323 336 465 488 618 620 633 658 663 727 729 780 782 835 890 893 924 924 932 934 953 958 1047 1049 1068 1071 1130 1139 1207 1211 1282 1288 1400 1401 1439 1443 1514 1518 1556 1562 1577 1592 3258 3262 3269 3270 3280 3281 3476 3501 3742 3763 3814 3818 3843", "B3LYP-D4_atoms_Å": "Cu 0.000 0.000 0.000; C -1.033 1.030 -3.859; C -2.340 0.935 -3.390; C -2.214 0.526 -2.050; N -0.921 0.382 -1.736; N -0.222 0.692 -2.838; H -0.628 1.305 -4.831; H -3.255 1.134 -3.941; H -2.984 0.336 -1.304; C 0.514 3.651 1.830; C -0.088 4.191 0.695; C -0.387 3.083 -0.118; N 0.007 1.955 0.487; N 0.549 2.317 1.659; H 0.912 4.114 2.731; H -0.283 5.240 0.487; H -0.865 3.047 -1.095; O 2.051 0.077 -1.287; O -0.215 -2.036 -0.391; O 0.687 -0.367 1.743; H 1.046 -1.265 1.791; H -0.949 -2.234 -0.997; H 2.512 -0.776 -1.320; H 0.799 0.637 -2.798; H 0.903 1.564 2.258; H 2.685 0.688 -0.880; H -0.388 -2.561 0.409", "forms_compared_with_outer_waters": {"about": "Each is from its own search, and as DFT left it. Their free energies are by ωB97M-V and the learned potential's vibrations, and are unsure by about 10 kJ/mol. ", "forms": [{"form": "[Cu(C₃H₄N₂)₂(OH)(H₂O)₂]⁺", "spin": "doublet", "shape": "square pyramidal", "donors": {"ring N of C₃H₄N₂": 2, "H₂O": 2, "OH": 1}, "the_ligands'_movable_protons_are_on": {"ring N": 2}, "free_energy_kJ_per_mol": 0}, {"form": "[Cu(C₃H₃N₂)(C₃H₄N₂)(H₂O)₃]⁺", "spin": "doublet", "shape": "square pyramidal", "donors": {"ring N of C₃H₄N₂": 1, "ring N of C₃H₃N₂": 1, "H₂O": 3}, "the_ligands'_movable_protons_are_on": {"ring N": 1}, "free_energy_kJ_per_mol": 8}]}, "its_clusters_with_outer_waters": [{"hydrogen_bonds_given_to_the_outer_waters": 7, "hydrogen_bonds_taken_from_them": 3, "ωB97M-V_charge_on_them_e": 0.12, "B3LYP-D4_bonds_to_the_centre_Å": {"ring N of C₃H₄N₂": [2.012, 2.024], "OH": [1.934], "H₂O": [2.057, 2.39]}, "ωB97M-V_chemical_potential_less_that_with_no_outer_waters_kJ_per_mol": -20.1}], "the_first_cluster's_B3LYP-D4_atoms_Å": "Cu 0.000 0.000 0.000; C -1.549 2.350 -3.062; C -2.625 1.474 -2.966; C -2.273 0.592 -1.931; N -1.068 0.915 -1.438; N -0.644 1.982 -2.137; H -1.363 3.202 -3.714; H -3.536 1.473 -3.558; H -2.821 -0.253 -1.523; C 1.863 3.259 1.803; C 0.624 3.867 1.624; C -0.159 2.900 0.970; N 0.559 1.788 0.766; N 1.778 2.024 1.274; H 2.785 3.608 2.262; H 0.329 4.869 1.926; H -1.192 2.954 0.635; O 1.795 -0.420 -1.521; O -0.923 -1.750 -0.560; O 0.806 -0.870 1.528; H 0.643 -1.829 1.505; H -0.697 -1.901 -1.509; H 2.430 -1.082 -1.156; H 0.253 2.468 -1.931; H 2.483 1.278 1.300; H 2.360 0.348 -1.766; H -0.552 -2.526 -0.061; O 5.987 -1.139 -1.520; H 6.808 -1.556 -1.219; H 5.856 -0.365 -0.926; O 0.538 0.278 3.892; H 0.250 1.189 3.729; H 0.574 -0.153 2.984; O 1.108 -4.415 -3.202; H 0.775 -3.487 -3.258; H 1.757 -4.495 -3.917; O 1.639 3.565 -1.879; H 2.406 2.943 -1.863; H 1.679 4.045 -1.039; O 2.233 -4.523 -0.670; H 2.811 -3.726 -0.612; H 1.868 -4.506 -1.587; O 3.352 -0.448 1.701; H 3.486 -0.320 2.667; H 2.361 -0.667 1.615; O 5.104 0.905 0.114; H 4.480 0.444 0.732; H 5.593 1.548 0.648; O 3.556 1.650 -1.977; H 4.099 1.624 -2.778; H 4.172 1.463 -1.223; O 3.233 0.181 4.405; H 3.392 -0.499 5.076; H 2.247 0.233 4.314; O 3.653 -2.179 -0.456; H 3.686 -1.737 0.420; H 4.508 -1.944 -0.887; O 0.147 -1.853 -3.080; H -0.275 -1.361 -3.800; H 0.816 -1.240 -2.676; O 0.241 -3.666 0.910; H -0.283 -4.406 1.250; H 0.963 -4.065 0.347"}], "run_times": ["a search by a learned potential (OrbMol-v2, with a cheap continuum), with single points and forces by B3LYP-D4 in C-PCM water in PySCF, 3 runs (30 to 31 atoms): 737 to 881 s each on 16 vCPUs (AMD EPYC, Intel Xeon).", "relaxation of the likeliest forms by B3LYP-D4 in C-PCM water, in PySCF, 2 runs (30 to 31 atoms): 1,253 to 2,344 s each on 16 vCPUs (AMD EPYC, Intel Xeon).", "a search by a learned potential (OrbMol-v2, with a cheap continuum), with single points by B3LYP-D4 in C-PCM water in PySCF (3 atoms): 18 s on 8 vCPUs (AMD EPYC).", "relaxation of the likeliest forms by B3LYP-D4 in C-PCM water, in PySCF (3 atoms): 17 s on 4 vCPUs (AMD EPYC).", "vibrations by B3LYP-D4 in C-PCM water, in PySCF (3 atoms): 5 s on 4 vCPUs (AMD EPYC).", "def2-TZVPD single points in PySCF, in four functionals in SMD water, and in ωB97M-V also in C-PCM and a vacuum, 3 runs (3 to 24 atoms): 11 to 2,062 s each on 4 vCPUs (AMD EPYC).", "def2-TZVPD single points in PySCF, in four functionals in SMD water, and in ωB97M-V also in C-PCM and a vacuum, 6 runs (27 to 31 atoms): 953 to 1,250 s each on 8 vCPUs (AMD EPYC).", "vibrations by B3LYP-D4 in C-PCM water, in PySCF, 2 runs (28 to 31 atoms): 814 to 1,412 s each on 32 vCPUs (AMD EPYC).", "a search of outer waters by a learned potential (OrbMol-v2, with a cheap continuum), 5 runs (63 to 67 atoms): 1,007 to 2,004 s each on 32 vCPUs (AMD EPYC, Intel Xeon).", "relaxation with outer waters by B3LYP-D4 in C-PCM water, in PySCF, 5 runs (63 to 67 atoms): 1,268 to 2,684 s each on 32 vCPUs (AMD EPYC).", "def2-TZVPD single points in PySCF, in three functionals in SMD water, 5 runs (63 to 67 atoms): 1,578 to 2,643 s each on 32 vCPUs (AMD EPYC).", "vibrations with outer waters by B3LYP-D4 in C-PCM water, in PySCF, 11 runs (63 to 67 atoms): 2,450 to 4,952 s each on 32 vCPUs (AMD EPYC, Intel Xeon).", "vibrations by B3LYP-D4 in C-PCM water, in PySCF, 3 runs (24 to 27 atoms): 824 to 1,694 s each on 16 vCPUs (AMD EPYC).", "a search for forms with more bound waters by a learned potential (OrbMol-v2, with a cheap continuum), with single points by B3LYP-D4 in C-PCM water in PySCF (30 atoms): 134 s on 8 vCPUs (AMD EPYC)."]}